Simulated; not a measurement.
{"formula": "K2VSe3", "space_group": "P-1", "property": "altermagnetism and spin splitting", "method": {"name": "r²SCAN+rVV10", "program": "dft", "known_error": "Its classing of a given order agreed with a second analysis for all 137 antiferromagnets in our tests, so it is as sure as the calculated order and structure."}, "notes": ["The remaining notes are on the crystal's structure and ground state.", "Without a U, the gap in r²SCAN+rVV10 of a compound with moments on an open d shell can be several times too narrow.", "r²SCAN+rVV10 can choose the wrong magnetic order, or give one to a crystal that really has none."], "values": {"is_altermagnet": false, "largest_spin_moment_within_a_sphere_μB": 0.5}, "structure": {"cell": {"a": 6.907, "b": 7.275, "c": 8.442, "alpha": 73.62, "beta": 69.58, "gamma": 67.15}, "sites": [["K", "2i", 0.0879, 0.1886, 0.1395], ["K", "2i", 0.3556, 0.5471, 0.3106], ["V", "2i", 0.373, 0.0521, 0.6718], ["Se", "2i", 0.151, 0.3691, 0.722], ["Se", "2i", 0.2743, 0.9336, 0.4866], ["Se", "2i", 0.3889, 0.8196, 0.9153]], "relaxed_in": "r²SCAN+rVV10", "starting_structure": "a calculated one from the Open Quantum Materials Database"}, "ground_state": {"method": "r²SCAN+rVV10", "program": "dft", "energy_above_hull_meV_per_atom": 11, "magnetic_order": "antiferromagnetic"}, "notes_on_the_results": {"notes": ["In the calculated order, spins are opposed in all of the V–V pairs at 2.95 Å. The real crystal's pattern can be another.", "It isn't an altermagnet, since a translation takes one spin's atoms to the other's, which makes the two spins' bands the same at every k-point. None of the orders that were searched is one."]}}